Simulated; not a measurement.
{"formula": "Ba2PdNpS6", "space_group": "C2/m", "property": "Bader charges", "method": {"name": "r²SCAN+rVV10, with Bader's analysis of the density", "program": "our DFT code", "known_error": "In our tests on over 100 crystals, our DFT code's and VASP's mean charges of an element differed by 0.01 e in the median, and by about 0.3 e at most, in perchlorates, where our DFT code's match a calculation with all the electrons."}, "notes": ["Sites are numbered by element in the order of the structure's list, and are given only where an element's atoms differ by 0.05 e or more.", "A Bader charge is not an oxidation state: in a salt it's usually smaller, and in an alloy it also counts how the atoms share the space.", "Our own script averages the atoms' charges, and gives any maximum of the density on a bond between two like atoms of a non-metal or metalloid to those atoms.", "The values leave out spin–orbit coupling.", "The remaining notes are on the crystal's structure and ground state.", "A partly filled 5f shell has several states in r²SCAN, and a calculation can end in one that is up to 0.1 eV per atom above the lowest, with another gap and another ranking of the magnetic orders. An order of the 5f electrons can distort a crystal far more here than it really does: in our tests it strained a cubic one by 3.5%.", "The ground state's moments on neptunium are the spins alone, without the orbital moments that spin–orbit coupling brings. The real moments on neptunium, and their order, may be quite different, or they may vanish.", "r²SCAN puts the filled 5f levels of neptunium too high and the empty ones too low, so the real gap may be much wider than r²SCAN's.", "The ground state's band edges weren't searched for again with spin–orbit coupling, so its gap with that may be too wide. The ground state's two gaps alone don't show whether spin–orbit coupling has inverted the bands.", "r²SCAN+rVV10 can choose the wrong magnetic order, or give one to a crystal that really has none."], "caution": "The crystal's structure or ground state is in some doubt; see the notes after the results.", "structure": {"cell": {"a": 11.895, "b": 6.881, "c": 12.547, "beta": 107.38}, "sites": [["Ba", "4i", 0.1308, 0, 0.3991], ["Ba", "4i", 0.3091, 0, 0.8722], ["Pd", "2a", 0, 0, 0], ["Pd", "2d", 0, 0.5, 0.5], ["Np", "4i", 0.3983, 0, 0.2356], ["S", "4i", 0.1703, 0, 0.161], ["S", "4i", 0.3818, 0, 0.6286], ["S", "8j", 0.0819, 0.2446, 0.9091], ["S", "8j", 0.1221, 0.2492, 0.6124]], "relaxed_in": "r²SCAN+rVV10", "starting_structure": "a calculated one from the Alexandria database"}, "values": {"mean_charges_e": {"Ba": 1.53, "Pd": 0.58, "Np": 1.92, "S": -0.93}, "charges_of_unlike_sites_e": {"Pd1": 0.62, "Pd2": 0.53}, "mean_basin_volumes_Å3": {"Ba": 26.7, "Pd": 13.8, "Np": 18.2, "S": 26.6}}, "ground_state": {"method": "r²SCAN+rVV10", "program": "our DFT code", "energy_above_hull_meV_per_atom": 79, "magnetic_order": "antiferromagnetic", "kind_of_order_is_decided_in_this_method": false}, "notes_on_the_results": {"notes": ["The remaining notes are on the crystal's structure and ground state.", "The crystal's relaxation began in space group R-3m with 20 atoms in the primitive cell, and didn't keep that symmetry.", "The magnetic order is undecided, since the states that were compared may fill their orbitals differently.", "Against the structure on which the magnetic orders were first compared, the lowest one's relaxation shifts atoms by up to 0.74 Å."]}, "run_times": {"this_property": ["Our DFT code, r²SCAN+rVV10 single point with Bader charges (40 atoms, 128 k-points, spin-polarised): 16 min on 16 vCPUs (Intel Xeon)."]}}